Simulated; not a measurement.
{"step": "CCCC* → CCC* + C*", "face": "Mo(321)", "about": "Part of a survey of atoms and small clusters of C, B, Si and P, some with N or O, which a precursor or co-reactant might leave in the thermal atomic layer deposition of Mo on itself. The slab was cut from the crystal at rev-vdW-DF2's lattice (a = 3.149 Å), and is 8.2 Å thick, with its lowest 45% of atoms held. It has narrow (110) terraces, between close-packed steps. In rev-vdW-DF2's tests of this slab with Cl, CO and an adatom, a finer k-mesh than the energies' moved an energy of adsorption by up to 0.02 eV (0.9%), a wider cell (where the site was the same) by 0.010 eV (0.5%), and more held layers by 0.007 eV (0.4%), where the percentages are of those energies' mean size.", "method": "Plane-wave PAW DFT in our DFT code. rev-vdW-DF2 made the structures and vibrations, from starts that learned potentials proposed, and r²SCAN+rVV10, optB88-vdW and RPBE are single points on those structures. optB88-vdW is close kin to rev-vdW-DF2, so their agreement shows little, and RPBE has no dispersion, so it binds large fragments too weakly. A star marks what is adsorbed. Each fragment is alone in its cell on a clean face, where a film that grows is crowded and rough. Energies are electronic, with no zero-point energy unless they say so. The slab is Mo66, with its lowest 30 atoms held, in a cell of 1.11 nm² by 22.5 Å, with a dipole correction. Its k-mesh is 2×2 shifted for structures and 3×3 for energies, which are extrapolated from a Gaussian smearing of 0.2 eV. Each energy had a search for lower electronic states. rev-vdW-DF2's also tested for a magnet, and the other methods have spin only where it found one. Wavenumbers are with the slab held still, so by the reduced mass the stretch of a bond to one of its atoms is too low, by up to about half where that atom is much the lighter. Reactants and products are each at their lowest found, and apart, from runs that aren't among those timed here. Atoms count as bonded within 1.22 times the sum of their covalent radii plus 0.1 Å, and hollows of different stacking aren't told apart.", "search": "The learned potential PET-MAD began 18 scans and 40 guesses with the bonds half made, and refined the lowest, which it also tried at 24 other places. Another learned potential climbed from 32 copies of the lowest tops. DFT tried 3 of the lowest paths, and a lower one may exist. Moves between sites and conformers are taken to be faster than the step. One calculator jumped between all these structures, which is the likely cause of any warning on its trajectory's energy.", "known_errors": ["Against 15 barriers of small molecules on Ru, Rh, Ir and NiAl, derived from measurements (three are those of functionals that match molecular beams, one of them RPBE), the mean absolute error was 0.41 eV (46% of the mean size) in rev-vdW-DF2, 0.50 (55%) in r²SCAN+rVV10, 0.35 (39%) in optB88-vdW and 0.16 (18%) in RPBE. On average rev-vdW-DF2 put the 7 from the gas 0.56 eV (77%) too low, the 5 splittings on the surface 0.29 eV (31%) too low and the 3 recombinations 0.28 eV (22%) too high. In rev-vdW-DF2, 29 differences between them of over 0.2 eV (0.87 on average) were 58% off, and 86% had the right sign. So rev-vdW-DF2 missed our pass mark (0.2 eV and 25%, with differences under 50% off and 85% right in sign). RPBE met it. Trends between faces are barely tested. No measured case had a halogen, a precursor or a large ligand, or was on Mo or a silicide.", "No measured case had B, Si, P, a bare cluster or a C–C scission, and the error in an energy of formation grows with each atom.", "A random 162 steps were searched again on PET-MAD alone, about three times as hard and from another seed. In rev-vdW-DF2 its top was over 0.1 eV lower (about 14% of a typical barrier) in 24, and that much higher in 11. Only 10 of the lower ones were converged saddles that lead to the products, and those were at most 0.5 eV lower.", "As a test of the program alone, VASP made r²SCAN+rVV10 single points on the same structures for 1099 steps of smaller fragments without spin. Its barriers differed from our DFT code's by a mean 0.004 eV (0.6% of their mean size), and by at most 0.03."], "outcome": "The top is a saddle that was converged on DFT's forces, with a negative curvature along its mode. DFT relaxations from its two sides gave the structures before and after it. Those could stop at 0.05 eV/Å, so either may be a shelf and no true minimum.", "top_above_the_reactants_eV": {"rev-vdW-DF2": 1.04, "r²SCAN+rVV10": 1.06, "optB88-vdW": 0.94, "RPBE": 1.05, "range": "0.12 eV, 12% of their mean size (0.12 eV without RPBE)"}, "reaction_energy_eV": {"rev-vdW-DF2": -0.28, "r²SCAN+rVV10": -0.3, "optB88-vdW": -0.28, "RPBE": -0.26, "range": "0.04 eV, 14% of their mean size (0.02 eV without RPBE)", "signs": "agree"}, "rates": {"about": "By transition-state theory, at kT/h over the highest in free energy of the top and the two sides, with no tunnelling, diffusion or count of equivalent paths. Where two fragments meet, a constant is per site, and is to be multiplied by both coverages. The adsorbate's atoms vibrate harmonically on a rigid slab, with imaginary modes and those under 50 cm⁻¹ raised to that, which understates the entropy of what is loosely bound.", "°C": [200, 300, 400], "forward": {"rev-vdW-DF2_zero_point_change_to_the_top_eV": -0.01, "rev-vdW-DF2_prefactor_over_the_top_at_300_°C_per_s": "5.8e+12", "log10_rate_constant_per_s": {"rev-vdW-DF2": [1.8, 3.7, 5.1], "r²SCAN+rVV10": [1.6, 3.5, 4.9], "optB88-vdW": [2.9, 4.6, 5.8], "RPBE": [1.6, 3.6, 5.0], "range": [1.3, 1.1, 0.9], "range_without_RPBE": [1.3, 1.1, 0.9]}}, "backward": {"rev-vdW-DF2_zero_point_change_to_the_top_eV": 0.01, "rev-vdW-DF2_prefactor_over_the_top_at_300_°C_per_s": "9.5e+12", "log10_rate_constant_per_s": {"rev-vdW-DF2": [-1.2, 1.3, 3.1], "r²SCAN+rVV10": [-1.6, 1.0, 2.8], "optB88-vdW": [-0.1, 2.2, 3.8], "RPBE": [-1.1, 1.4, 3.1], "range": [1.5, 1.2, 1.0], "range_without_RPBE": [1.5, 1.2, 1.0]}}}, "in_rev-vdW-DF2": {"apart": {"CCCC*": "C to 3 Mo (×2); C to 4 Mo (×2)", "C*": "C to 4 Mo", "CCC*": "C to 4 Mo (×2); C to 3 Mo"}, "along_the_path": {"before": {"eV_against_the_top_on_the_structures_mesh": -1.05, "parting_C3–C4_Å": 1.45, "bonded": "C to 3 Mo (×2); C to 4 Mo (×2)"}, "top": {"eV_against_the_top_on_the_structures_mesh": 0.0, "parting_C3–C4_Å": 2.69, "bonded": "C to 3 Mo (×2); C to 2 Mo; C to 4 Mo"}, "after": {"eV_against_the_top_on_the_structures_mesh": -0.96, "parting_C3–C4_Å": 4.18, "bonded": "C to 3 Mo (×2); C to 1 Mo; C to 4 Mo"}}, "at_the_top": {"bonds_to_the_slab_Å": {"C1–Mo(s)": [1.99, 2.18, 2.27], "C2–Mo(s)": [2.21, 2.39, 2.44], "C3–Mo(s)": [1.92, 2.37], "C4–Mo(s)": [2.03, 2.05, 2.11, 2.18]}, "own_bonds_Å": {"C1–C2": 1.38, "C2–C3": 1.36}, "bader_charge_e": -2.84, "bader_charges_e": {"C1": -0.72, "C2": -0.46, "C3": -0.55, "C4": -1.12}, "work_function_eV": {"clean": 4.45, "with_it": 4.67}, "d_band_centre_of_the_bonded_atoms_when_clean_eV": -0.2, "largest_move_of_a_slab_atom_Å": 0.36, "wavenumbers_cm-1": "130 279 312 346 368 374 526 537 575 592 1106 1474", "structure_Å": "C1 0.00 0.00 0.39; C2 0.38 -1.32 0.50; C3 -0.10 -2.56 0.79; C4 2.28 -3.59 0.05; Mo(s) -1.16 -0.89 -1.34; Mo(s) 1.87 -0.22 -0.71; Mo(s) -0.18 1.69 -0.64; Mo(s) 0.87 -2.72 -1.37; Mo(s) -1.42 -3.78 0.10; Mo(s) 2.95 -4.70 -1.61; Mo(s) 3.73 -2.31 -0.63; Mo(s) 1.01 -5.17 0.09"}}, "doubts": ["Some of these results are doubtful; see the notes after them."], "notes_on_the_results": {"doubts": ["On a rigid slab the saddle has no imaginary mode, so its lowest one is left out of the rates."]}, "run_times": ["a search for a fragment's poses with the learned potential PET-MAD (70 atoms): 436 s on 16 vCPUs (Intel Xeon).", "a search for a step's saddles with the learned potential PET-MAD (70 atoms): 421 s on 16 vCPUs (Intel Xeon).", "rev-vdW-DF2 search for a saddle and its ends in our DFT code, with the learned potential PET-MAD choosing the steps (70 atoms): 979 s on 16 vCPUs (AMD EPYC).", "rev-vdW-DF2 relaxation of a slab in our DFT code (66 atoms): 29 s on 16 vCPUs (AMD EPYC).", "rev-vdW-DF2 single point on a slab in our DFT code, with a search for lower electronic states, 3 runs (66 to 70 atoms): 15 to 300 s each on 16 vCPUs (AMD EPYC).", "r²SCAN+rVV10 single point on a slab in our DFT code, with a search for lower electronic states, 2 runs (66 to 70 atoms): 109 to 143 s each on 16 vCPUs (AMD EPYC).", "optB88-vdW single point on a slab in our DFT code, with a search for lower electronic states, 2 runs (66 to 70 atoms): 31 to 45 s each on 16 vCPUs (AMD EPYC).", "RPBE single point on a slab in our DFT code, with a search for lower electronic states, 2 runs (66 to 70 atoms): 29 to 52 s each on 16 vCPUs (AMD EPYC, Intel Xeon).", "searches for saddles and their ends with a learned potential, and not DFT (70 atoms): 8 s on one shared H100.", "rev-vdW-DF2 force constants of an adsorbate by finite differences in our DFT code (70 atoms): 422 s on 16 vCPUs (AMD EPYC)."]}